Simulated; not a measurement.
{"formula": "NaAg2GeF8", "space_group": "P2/m", "property": "effective masses", "method": {"name": "r²SCAN+rVV10 without spin–orbit coupling or phonons, as the bare bands' conductivity masses, averaged over each edge's carriers at 300 K", "program": "The DFT code and BoltzTraP2 26.3.1"}, "notes": ["A carrier's mass is the harmonic mean over directions.", "The distance to the next band is the least at one k-point, among the states within 0.1 eV of the edge.", "The moments are held in their order, which a real crystal may have lost at 300 K. Another order, even of nearly the same energy, can halve or double a heavy mass.", "Values are capped at 50 mₑ. A heavier mass is only rough, and the interpolation's noise can make it far too light.", "The remaining notes are on the crystal's structure and ground state.", "Without a U, the gap in r²SCAN+rVV10 of a compound with moments on an open d shell can be several times too narrow.", "r²SCAN+rVV10 can choose the wrong magnetic order, or give one to a crystal that really has none."], "caution": "Some of these results are doubtful; see the notes after them.", "values": {"electron_mass_mₑ": "over 50", "electron_masses_by_direction_mₑ": {"along b": "over 50", "at 18° from [101]": "over 50", "at 15° from [10−1]": "over 50"}, "electron_density_of_states_mass_mₑ": 25, "effective_density_of_conduction_states_at_300_K_per_cm3": 3.2e+21, "distance_to_the_next_conduction_band_of_its_spin_eV": 2.29, "hole_mass_mₑ": "over 50", "hole_masses_by_direction_mₑ": {"at 2° from [101]": "over 50", "along b": "over 50", "at 4° from [10−1]": "over 50"}, "hole_density_of_states_mass_mₑ": 26, "effective_density_of_valence_states_at_300_K_per_cm3": 3.4e+21, "distance_to_the_next_valence_band_of_its_spin_eV": 0.25}, "structure": {"cell": {"a": 4.849, "b": 6.799, "c": 5.084, "beta": 95.42}, "sites": [["Na", "1a", 0, 0, 0], ["Ag", "2l", 0.5, 0.2546, 0.5], ["Ge", "1b", 0, 0.5, 0], ["F", "2m", 0.3741, 0, 0.2651], ["F", "2n", 0.3278, 0.5, 0.214], ["F", "4o", 0.1251, 0.3097, 0.7986]], "relaxed_in": "r²SCAN+rVV10", "starting_structure": "a calculated one from the Alexandria database"}, "ground_state": {"method": "r²SCAN+rVV10", "program": "dft", "energy_above_hull_meV_per_atom": 57, "magnetic_order": "antiferromagnetic", "kind_of_order_is_decided_in_this_method": false}, "notes_on_the_results": {"notes": ["Electrons: 80 mₑ along b, 110 at 18° from [101] and 460 at 15° from [10−1], with a harmonic mean of 130. Their density-of-states mass, with all bands and valleys, is 25.4 mₑ. At the edge's own wavevector, the next band of its spin lies 4.53 eV higher. Among the states within 0.1 eV of the edge, that vertical distance falls to about 2.29 eV.", "Holes: 67 mₑ at 2° from [101], 130 along b and 1300 at 4° from [10−1], with a harmonic mean of 130. Their density-of-states mass, with all bands and valleys, is 26.3 mₑ. At the edge's own wavevector, the next band of its spin lies 0.29 eV lower. Among the states within 0.1 eV of the edge, that vertical distance falls to about 0.25 eV.", "The gap of these bands, 0.62 eV, is well under HSE06's, 1.26, so their edges may be other states than the real ones, or have other shapes.", "The magnetic cell is twice as large as the crystal's primitive cell. That folds the bands, so the next band can be the same one, brought from another wavevector.", "The remaining notes are on the crystal's structure and ground state.", "The crystal's relaxation moved far from the starting structure.", "The magnetic order is undecided, since the lowest states are too close to rank with confidence.", "The gap depends on the order: in r²SCAN+rVV10 and on the same k-points, another state, with a net moment of 1.0 μB per formula unit, has a gap that is 0.20 eV narrower."], "on_the_method": {"known_error": "We have no test on magnets or on bands as narrow as its electrons' and holes', whose masses depend strongly on the functional, and whose real carriers often hop as small polarons."}}, "run_times": {"this_property": ["r²SCAN+rVV10 single point with band energies, 5 runs (24 atoms, 128 k-points, spin-polarised): from 20 s (bands at 1 k-point) to 2.2 min (bands at 320 k-points) on 16 vCPUs (Intel Xeon), summing to 5.6 min.", "BoltzTraP2, band interpolation and Boltzmann transport (24 atoms, 6 bands, 53 irreducible k-points): 3 s on 4 vCPUs (AMD EPYC).", "Together these used 89 vCPU-minutes."]}}